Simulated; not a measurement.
{"formula": "Tl2CaCdCl6", "space_group": "P4mm", "property": "refractive index and optical absorption", "method": {"name": "r²SCAN+rVV10 by independent particles, moved to HSE06's gap, without excitons, local fields, phonons or spin–orbit coupling", "program": "dft", "known_error": "In our tests on 54 crystals with direct gaps over 1.2 eV, it missed the refractive index measured below the gap by 3% on average, while Abbe numbers were about a quarter too high, and absorption near the edge was often only half the measured."}, "notes": ["If p, d or f levels of Tl form a band edge, spin–orbit coupling mixes them, which can brighten a weak or forbidden transition, though not one that parity forbids, and can shrink the spread between polarisations.", "The onsets share the error of HSE06's gap. In our tests on ten halides of Tl or Pb, HSE06 without spin–orbit coupling missed the measured gap by 0.3 eV on average, either way.", "In our tests on five halides of Tl or Pb, HSE06's gap with the coupling was 0.4 to 1.0 eV narrower than the measured one.", "The remaining notes are on the crystal's structure and ground state.", "Without spin–orbit coupling, the gap in r²SCAN+rVV10 of a halide of Tl or Pb is typically about 10% too narrow.", "With spin–orbit coupling a gap in r²SCAN+rVV10 is usually too narrow, so it needn't be nearer the real one than the gap without."], "caution": "Some of these results are doubtful; see the notes after them.", "structure": {"cell": {"a": 7.385, "c": 5.277}, "sites": [["Tl", "2c", 0.5, 0, 0], ["Ca", "1a", 0, 0, 0.4279], ["Cd", "1b", 0.5, 0.5, 0.4274], ["Cl", "1a", 0, 0, 0.9228], ["Cl", "1b", 0.5, 0.5, 0.9141], ["Cl", "4d", 0.2542, 0.2542, 0.3914]], "relaxed_in": "r²SCAN+rVV10", "starting_structure": "a calculated one from the Alexandria database"}, "values": {"refractive_index_at_long_wavelengths": 1.85, "electronic_permittivity": 3.41, "refractive_index_at_589_nm": 1.89, "refractive_index_at_589_nm_by_polarisation": {"across c": 1.89, "along c": 1.88}, "birefringence_at_long_wavelengths": 0.007, "birefringence_at_589_nm": 0.008, "abbe_number": 31, "onset_of_direct_absorption_at_1_per_μm_eV": 5.66, "onset_above_band_gap_eV": 0.39, "onset_of_direct_absorption_at_10_per_μm_eV": 5.9, "direct_absorption_at_589_nm_per_μm": 0, "efficiency_of_an_ideal_solar_cell_0.5_μm_thick_by_direct_absorption_percent": 0.0}, "ground_state": {"method": "r²SCAN+rVV10", "program": "dft", "energy_above_hull_meV_per_atom": 54, "magnetic_order": "none"}, "notes_on_the_results": {"notes": ["Every transition is moved up by 0.82 eV, which makes the least direct gap 5.31 eV, as in HSE06. The band gap in HSE06 is 5.27 eV, and without phonons nothing is absorbed between the two.", "The transition across r²SCAN+rVV10's least direct gap, at Z, is forbidden or nearly so: its Kane energy 2|p|²/m is under 0.01 eV. The first transition at that point whose mean Kane energy is 1 eV or more lies 0.39 eV higher.", "Direct absorption that is under 1 per μm, but can still matter in a thick piece, begins at the least direct gap of 5.31 eV.", "Some polarisation reaches 1 per μm at 5.50 eV, and at 5.70 eV all of them do, a spread of 0.20 eV. By axis, it is first reached at 5.70 eV across c and 5.50 eV along c.", "Up to 12 eV, the mean ε₂, smoothed by 0.1 eV, has peaks of 6.4 at 7.2 eV, 4.9 at 8.1 eV, 3.2 at 9.4 eV and 3.5 at 10.4 eV.", "Spin–orbit coupling, which is left out, narrows the least direct gap by 0.30 eV, and may move the onsets by as much."]}, "run_times": {"this_property": ["HSE06 single point (10 atoms, 16 k-points): 9 s on 16 vCPUs (Intel Xeon).", "r²SCAN+rVV10 single point with independent-particle optics (10 atoms, 54 k-points, 106 bands, k·p interpolation between the k-points): 35 s on 4 vCPUs (AMD EPYC).", "r²SCAN+rVV10 single point with independent-particle optics (10 atoms, 54 k-points, 1 k-point for the optics, 31 empty bands): 16 s on 4 vCPUs (AMD EPYC).", "Together these used 5.8 vCPU-minutes."]}}